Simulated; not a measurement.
{"formula": "MgS2O6F2", "space_group": "P-3", "property": "band gap", "method": {"name": "HSE06, without phonons or spin–orbit coupling, but for the values that name the coupling", "program": "dft"}, "values": {"band_gap_eV": 8.36, "gap_type": "indirect", "valence_top_at": "L", "conduction_bottom_at": "Γ", "least_direct_gap_eV": 8.68, "least_direct_gap_at": "Γ", "band_gap_with_spin_orbit_eV": 8.37}, "structure": {"cell": {"a": 5.038, "c": 6.515}, "sites": [["Mg", "1a", 0, 0, 0], ["S", "2d", "1/3", "2/3", 0.2345], ["O", "6g", 0.0851, 0.3654, 0.1827], ["F", "2d", "1/3", "2/3", 0.4734]], "relaxed_in": "r²SCAN+rVV10", "starting_structure": "a guess, made by putting other elements into another crystal's structure, and relaxing or resizing it with learned potentials"}, "ground_state": {"method": "r²SCAN+rVV10", "program": "dft", "energy_above_hull_meV_per_atom": 0, "band_gap_eV": 7.01, "magnetic_order": "none"}, "notes_on_the_results": {"notes": ["The gap with spin–orbit coupling is HSE06's, plus the 0.01 eV that the coupling adds to the gap in r²SCAN on this structure."], "on_the_method": {"known_error": "In our tests on 19 crystals other than halides to which it gave over 6 eV, HSE06 missed the measured gap, mostly an edge of absorption, by 0.65 eV on average, and was usually too narrow."}}, "run_times": {"this_property": ["HSE06 single point with band energies (11 atoms, 36 k-points, bands at 2 k-points): 9 s on 16 vCPUs (AMD EPYC).", "r²SCAN single point, 2 runs (11 atoms): 6 s (81 k-points) and 9 s (288 k-points) on 4 vCPUs.", "r²SCAN single point with band energies, 2 runs (11 atoms, 81 k-points): 4 s (bands at 25 k-points) and 11 s (bands at 88 k-points) on 4 vCPUs (AMD EPYC).", "r²SCAN+SOC single point with band energies (11 atoms, 81 k-points, with a search for the band edges over many further k-points): 8 s on 16 vCPUs (AMD EPYC).", "Together these used 6.5 vCPU-minutes.", "Of these, the runs added for a study of the band edges with spin–orbit coupling (methods run: r²SCAN, r²SCAN+SOC) used 4.1 vCPU-minutes.", "A calculation may also rest on runs that weren't added for it."]}}